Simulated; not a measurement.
{"formula": "ScPtSb", "space_group": "F-43m", "property": "self-trapping of a carrier as a small polaron", "of": {"carrier": "hole"}, "method": {"name": "r²SCAN supercell at one k-point, searched from several distortions in PBEsol, with the carrier's self-interaction avoided by taking its energy from an orbital of the distorted, neutral cell and its forces from a run with a twentieth of it", "program": "VASP 6.6.1, with our DFT code for the permittivities", "known_error": "In 34 cases in oxides and halides, of which only three were free holes, it agreed with measurement on whether a carrier traps itself."}, "notes": ["A starting distortion around a single atom was calculated for Sc, Pt and Sb. Much of the valence-band top lies on Pt.", "The values leave out spin–orbit coupling.", "The remaining notes are on the crystal's structure and ground state.", "With spin–orbit coupling a gap in r²SCAN is usually too narrow, so it needn't be nearer the real one than the gap without."], "caution": "The crystal's structure or ground state is in some doubt; see the notes after the results.", "structure": {"cell": {"a": 6.352}, "sites": [["Sc", "4a", 0, 0, 0], ["Pt", "4c", 0.25, 0.25, 0.25], ["Sb", "4b", 0.5, 0.5, 0.5]], "relaxed_in": "r²SCAN", "starting_structure": "a calculated one from the Materials Project"}, "values": {"trapping_energy_eV": 0.0}, "ground_state": {"method": "r²SCAN", "program": "our DFT code", "energy_above_hull_meV_per_atom": 0, "magnetic_order": "none"}, "notes_on_the_results": {"notes": ["The supercell has 48 atoms, and its images lie 11.0 Å apart. In that cell, at one mean-value k-point, away from Γ, VASP relaxed three starting distortions with PBEsol, in which none bound the hole, and then the likeliest of them with r²SCAN. In r²SCAN, at that k-point, the undistorted cell's highest filled orbital is 52% on Sc, 32% on Pt and 16% on Sb, counting only what lies within spheres about the atoms.", "No self-trapped hole was found. From the likeliest starting structure it spread too far to count as localised in both functionals, even when the forces that it exerts on the atoms were artificially increased. So the trapping energy is given as 0. A large polaron, wider than the cell, isn't ruled out.", "The remaining notes are on the crystal's structure and ground state.", "Without spin–orbit coupling, a narrow gap in r²SCAN of a compound of Sb, Te, Hg or Tl can be too wide as well as too narrow."]}, "run_times": {"this_property": ["Our DFT code, r²SCAN single point (3 atoms, 5×5×5 k-mesh): 4 s on 4 vCPUs (Intel Xeon).", "Our DFT code, r²SCAN DFPT Γ-point phonons, permittivity and Born charges with their ground state (3 atoms, 7×7×7 k-mesh, further k-points of its own for the field's response): 21 s on 4 vCPUs (Intel Xeon)."]}}